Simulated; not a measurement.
{"formula": "CaV2O6", "space_group": "C2/m", "property": "the electronic and static permittivities, Born charges and optical vibrations at Γ", "method": {"name": "the dielectric response, starting from the crystal as relaxed in HSEsol", "program": "our DFT code", "run_in": "HSEsol", "as_run": ["Our DFT code calculated the response to a field and the vibrations at Γ by perturbation theory in HSEsol, for the relaxed crystal. The force constants come from a coarser k-mesh than usual, and are corrected by the change that r²SCAN shows between the two."], "by_quantity": ["birefringence: HSEsol, of the electrons alone, at long wavelengths; in size", "refractive index: HSEsol, of the electrons alone, at long wavelengths"], "in_general": "Perturbation theory gives the electronic permittivity and, except in most magnets, the Born charges. Where it can't take the ground state's functional, another stands in. Harmonic vibrations give the ions' part. Against measurements, r²SCAN's electronic permittivity was typically 5% off (HSE06's 2%), at worst 31% high or 66% low, and the top frequency 3%. Across 120 crystals, r²SCAN's static permittivity was typically 4% off below 20, and 21% above. Our DFT code gives the electrons' response and force constants. A repeat uses VASP. Our own scripts take slopes where runs give only forces or Berry phases, impose symmetry and sum rules, find the modes, and apply Gonze and Lee's formulas."}, "notes": ["Our DFT code calculated the response to a field and the vibrations at Γ by perturbation theory in HSEsol, for the relaxed crystal. The force constants come from a coarser k-mesh than usual, and are corrected by the change that r²SCAN shows between the two."], "values": {"electronic_permittivity": 3.37, "static_permittivity": 9.7, "refractive_index": 1.837, "birefringence": 0.171, "lowest_optical_vibration_at_Γ_in_cm⁻¹": 100, "highest_vibration_at_Γ_without_the_longitudinal_shift_in_cm⁻¹": 1060, "highest_vibration_at_Γ_with_the_longitudinal_shift_in_cm⁻¹": 1111}, "structure": {"cell": {"a": 10.399, "b": 3.606, "c": 7.086, "beta": 102.05}, "sites": [["Ca", "2a", 0, 0, 0], ["V", "4i", 0.2465, 0, 0.6743], ["O", "4i", 0.1122, 0, 0.7501], ["O", "4i", 0.2405, 0, 0.3964], ["O", "4i", 0.3723, 0, 0.8614]], "relaxed_in": "HSEsol", "starting_structure": "a calculated one from the Materials Project"}, "notes_on_the_results": {"notes": ["Electronic permittivity ε∞, with the ions held: 3.72 along b, and from 3.09 to 3.32 in the plane of a and c, with a mean of 3.37. Well below the gap and above the vibrations, the mean gives a refractive index of 1.837, and the birefringence is 0.171.", "Born charges in e, as means over directions: Ca +2.92 (principal values +2.43, +3.11 and +3.24), V +4.23 (principal values +3.29, +3.82 and +5.57), O1 −1.48 (principal values −3.10, −0.78 and −0.57), O2 −2.28 (principal values −4.52, −1.92 and −0.40), O3 −1.93 (principal values −3.59, −1.48 and −0.71).", "Static permittivity, with the ions free and the cell held: 13.9 along b, and from 6.81 to 8.45 in the plane of a and c, with a mean of 9.73. Of the 6.36 that the ions add to the mean, 1.48 comes from the vibration at 348 cm⁻¹ (kinetic energy 74% O and 20% Ca), 1.22 from that at 209 cm⁻¹ (80% Ca and 16% O) and 1.19 from that at 512 cm⁻¹ (90% O and 10% V). The lowest vibration that adds 0.1 or more is at 130 cm⁻¹ (90% O), and adds 0.30. The polar vibrations' mean frequency, weighted by what each adds and taken over inverse squares, is 270 cm⁻¹.", "Optical vibrations at Γ, without the longitudinal shift, run from 100 to 1060 cm⁻¹, and number 24. The lowest one's kinetic energy is 73% O and 27% V, and the highest one's 80% O and 20% V. With the field that a long polar wave brings, the highest frequency in any direction is 1111 cm⁻¹, and that vibration's kinetic energy is 73% O and 27% V."]}, "run_times": {"this_calculation": ["Our DFT code, HSEsol DFPT Γ-point phonons with their ground state (9 atoms, 45 k-points): 8.4 min on 16 vCPUs (AMD EPYC).", "Our DFT code, r²SCAN DFPT Γ-point phonons with their ground state, 2 runs (9 atoms): 8 s (45 k-points) and 11 s (80 k-points) on 16 vCPUs (AMD EPYC).", "Our DFT code, HSEsol single point (9 atoms, 24 k-points): 15 s on 16 vCPUs (Intel Xeon).", "Our DFT code, HSEsol DFPT permittivity and Born charges with their ground state (9 atoms, 24 k-points, 24-point k-mesh for the field's response in a reduced basis, 32-point k-mesh for the exact exchange in that response): 11 min on 32 vCPUs (AMD EPYC).", "Together these used 8.1 vCPU-hours."]}}